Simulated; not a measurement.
{"formula": "Ga2GeBr8", "space_group": "C2/m", "property": "band gap", "method": {"name": "HSE06, without phonons or spin–orbit coupling, but for the values that name the coupling", "program": "dft", "known_error": "In our tests on 31 oxides and halides of Zn, Cd, Ga, In, Ge, Sn or Sb, HSE06's gap was nearly always narrower than the measured one, by 0.55 eV on average."}, "notes": ["HSE06's band edges were sought on its k-mesh, at points where the ground state's bands lie at or near their edges, and where its own levels pointed to a narrower gap. So a place that symmetry doesn't fix is usually taken from those bands, and is only rough.", "Coordinates of k are in the reciprocal axes of the conventional cell."], "caution": "The crystal's structure or ground state is in some doubt; see the notes after the results.", "values": {"band_gap_eV": 3.58, "gap_type": "indirect", "valence_top_at": "near k = (1, 0.25, −0.5)", "conduction_bottom_at": "near k = (0, 0, 0.27)", "least_direct_gap_eV": 3.89, "least_direct_gap_at": "near k = (0.01, 0, −0.18)", "band_gap_with_spin_orbit_eV": 3.57}, "structure": {"cell": {"a": 13.557, "b": 8.05, "c": 6.405, "beta": 93.86}, "sites": [["Ga", "4i", 0.1803, 0, 0.6263], ["Ge", "2a", 0, 0, 0], ["Br", "4i", 0.1776, 0, 0.2581], ["Br", "4i", 0.3423, 0, 0.7517], ["Br", "8j", 0.0905, 0.2304, 0.7455]], "relaxed_in": "r²SCAN+rVV10", "starting_structure": "a calculated one from the Open Quantum Materials Database"}, "ground_state": {"method": "r²SCAN+rVV10", "program": "dft", "energy_above_hull_meV_per_atom": 12, "band_gap_eV": 2.94, "magnetic_order": "none"}, "notes_on_the_results": {"notes": ["The gap with spin–orbit coupling is HSE06's, less the 0.01 eV that the coupling takes from the gap in r²SCAN on this structure.", "The remaining notes are on the crystal's structure and ground state.", "The crystal's relaxation moved far from the starting structure.", "The crystal lies 12 meV per atom above another structure of this formula, one from Alexandria in space group C2/c."]}, "run_times": {"this_property": ["HSE06 single point with band energies (11 atoms, 36 k-points, bands at 6 k-points): 23 s on 16 vCPUs (Intel Xeon).", "r²SCAN single point, 2 runs (11 atoms): 14 s (30 k-points) and 17 s (120 k-points) on 4 vCPUs (Intel Xeon).", "r²SCAN single point with band energies (11 atoms, 30 k-points, bands at 68 k-points): 6 s on 16 vCPUs (Intel Xeon).", "r²SCAN single point with band energies, 2 runs (11 atoms, 30 k-points): 12 s (bands at 15 k-points) and 23 s (bands at 34 k-points) on 4 vCPUs (Intel Xeon).", "r²SCAN+SOC single point with band energies (11 atoms, 30 k-points, with a search for the band edges over many further k-points): 7 s on 16 vCPUs (AMD EPYC).", "Together these used 14 vCPU-minutes.", "Of these, the runs added for a study of the band edges with spin–orbit coupling (methods run: r²SCAN, r²SCAN+SOC) used 7.9 vCPU-minutes.", "A calculation may also rest on runs that weren't added for it."]}}